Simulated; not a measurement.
{"subject": "A step of wet etching: the Ge–O bond of Ge(GeH₃)₂(OH)–OGeH₃, attacked in water by OH⁻, with 3 further water molecules", "context": "The cluster is a free molecule that stands for one site of germanium's native oxide, with no lattice to hold it. The etchant is met in TMAH, KOH and ammonia baths. Clusters and etchants are crossed systematically, so this needn't be a workable etch, and one step's rate isn't a film's etch rate.", "cluster_smiles": "[OH][Ge:1]([GeH3])([GeH3])[O:2][GeH3]", "etchant_smiles": "[OH-:3]", "numbered_atoms": "1 is the centre, 2 leaves it, and 3 or an atom like it attacks. Protons on N, O, S and halogens are free to move, so the names are of the starting forms.", "total_charge": -1, "method": {"search": "A learned potential (OrbMol-v2), with a correction for the solvent that we fitted to DFT, searched at random for the complexes, intermediates and saddles, with protons passing directly or by way of the other molecules. It kept only paths on which the named etchant breaks the named bond, though a water may bind the centre too, and which leave the cluster's other bonds whole. So an attack by another of the molecules, on another bond or on a capping group may be faster. Most of that search ran on a quicker network that we taught to copy the potential, which then refined the lowest. All structures are closed shells, so no path by way of radicals, or of the solid's own electrons and holes, was searched.", "structures_and_vibrations": "B3LYP-D4 in PySCF, in a C-PCM continuum of water with SMD's radii (but at least 2 Å for metals), then converged the lowest candidates, followed each saddle downhill to both its ends by relaxations in short steps, and gave the vibrations, by differences of its forces. Its basis is def2-SVP on H to F, and def2-TZVP on heavier atoms without the main groups' f functions, with diffuse functions on N, chalcogens and halogens. Every structure, vibration and energy here is from DFT or beyond. ", "energies": "Final energies are single points by PySCF, in the def2-TZVPD basis with density fitting, in SMD's continuum of water at 25 °C, with SMD18's radii for Br and I and at least 2 Å for each metal. Elements past Kr have def2's scalar-relativistic core potentials, and there is no other relativity, no spin–orbit coupling and no counterpoise correction. The second continuum is C-PCM, with 1.2 times the van der Waals radii (1.32 Å for H, and at least 2.4 Å for metals) and no surface tensions. The values in a vacuum are on the same structures. There most ions with two or more negative charges don't bind their last electrons, which only the basis holds in. CCSD(T) is a composite estimate of its basis limit in a vacuum, with ωB97M-V's solvation energy added: Hartree–Fock in quadruple zeta, MP2's correlation extrapolated from triple and quadruple zeta (both by PySCF), and Psi4's DLPNO-CCSD(T) less its local MP2 in triple zeta, with its normal cut-offs, but for a tight one on pairs and looser ones on triples. The bases are jun-cc-pV(n+d)Z for H, B to F and Al to Cl, cc-pwCVnZ for the d block, and aug-cc-pwCVnZ less its highest diffuse shell for the heavier p block, with core potentials from Cu on. The d block's outer cores and the heavier p block's d shells are correlated, and other cores are frozen. On 14 small reactions of ours, the local approximation was 0.014 eV (0.6% of their mean size) from canonical CCSD(T) on average, and at most 0.04 eV (3%), and bound every complex a little too weakly.", "charges_and_bond_orders": "Charges, Wiberg's bond orders (both in intrinsic atomic orbitals) and frontier levels are ωB97M-V's in SMD. Atoms are numbered by their lines in that point's own structure, and angles are in degrees.", "free_energies": "A free energy adds to each method's energy the zero-point and thermal terms of a rigid rotor and harmonic oscillator, with Grimme's free-rotor entropy for soft modes, at 1 mol/L. Each state is the lowest arrangement that was found for it, with no symmetry number or entropy of conformers, so values are for one bond. Changes of conformer and of hydrogen bonds, the moves of protons away from an intermediate's centre or within the reactants' and products' complexes, and a metal's uptake of water are all taken to be fast.", "barriers_and_rates": "The barrier is the largest rise in free energy along the path, from the separate reactants, their complex, or any intermediate that is reached before that rise's top. B3LYP-D4, with estimated thermal terms, judges which minima off the path are so reached. But where such a minimum seemed deep enough to raise the barrier, and its way in lay within about 30 kJ/mol of that top, ωB97M-V at 25 °C settles it for all methods. Every method's barrier is along the path that is lowest by ωB97M-V, which needn't be its own lowest. Rates are Eyring's, with no tunnelling or recrossing. The continuum is that of pure water at 25 °C at every temperature, which is a rough stand-in for a hot or concentrated bath, and its own entropy is counted in the energy. Bringing molecules together costs a gas's entropy here, so a barrier from the separate reactants probably grows too fast with temperature, by roughly 15 kJ/mol in 100 K, and these rates give no reliable activation energy."}, "known_errors": "These calculations missed their check against measurements, in every method. On 31 measured rates of molecules in water, ωB97M-V's barriers are 13 kJ/mol (17%) off on average, which is over a hundredfold in rate. It orders 49 of 53 clearly different pairs of molecules' rates rightly, but its differences are about as far off as the measured ones are large. Against 19 etch rates of Si, Ge and their compounds, each taken as one site's barrier, it's 27 kJ/mol (30%) off, and orders only 16 of 21 clear pairs rightly, so it doesn't predict selectivities. Its 22 activation energies are 30 kJ/mol (51%) too low on average. No molecule tested an oxidation, fluoride's attack on Si, or any bond of Si or Ge but Si–O, and nothing tested HfO₂, ZrO₂, a low-k film or any III–V compound but AlN. Water's own path also runs in such a bath, so a barrier above water's doesn't mean that this etchant slows the step. In our own tests, three new searches in place of the one, with an earlier and less thorough way of following them up, moved 102 barriers by 4 kJ/mol (6%) on average, 13 of them by over 10, and by at most 26. Converging and vibrating the structures again in a triple-zeta basis on every atom moved 21 smaller cases' barriers by 1.2 kJ/mol (1.4%) on average, and by at most 4. The forces leave out the grid's response. Adding it, on a finer grid, moved 34 structures' free energies by 0.3 kJ/mol on average (0.4% of a typical barrier), and by at most 3.", "separate_reactants": {"about": "The zero of every level is the cluster alone at 1 mol/L, and the etchant together with its waters at 1 mol/L, each in the continuum.", "cluster": {"centre": "Ge2", "centre's_charge": 0.92, "centre's_neighbours": [{"atoms": "Ge2–O5", "group": "O(Ge), which leaves", "length_ang": 1.813, "bond_order": 0.76, "charge": -0.95, "hydrogen_bonds_accepted": 0}, {"atoms": "Ge2–O1", "group": "OH", "length_ang": 1.835, "bond_order": 0.73, "charge": -0.89, "hydrogen_bonds_accepted": 0, "angle_from_the_leaving_atom": 105}, {"atoms": "Ge2–Ge3", "group": "GeH₃", "length_ang": 2.453, "bond_order": 0.92, "charge": 0.24, "angle_from_the_leaving_atom": 111}, {"atoms": "Ge2–Ge4", "group": "GeH₃", "length_ang": 2.439, "bond_order": 0.94, "charge": 0.28, "angle_from_the_leaving_atom": 105}], "highest_filled_eV": -9.045, "lowest_empty_eV": 0.927}, "etchant_with_its_waters": {"molecules": "OH⁻ + 3 H₂O", "highest_filled_eV": -9.85}}, "mechanism": "associative: the centre takes a new group, and the bond breaks afterwards", "lowest_path_found": [{"point": "the reactants' complex", "molecules": "Ge₄H₉O₂⁻ + 4 H₂O", "free_energy_at_25_C_kJ_per_mol": {"ωB97M-V": 14.5, "PBE0-D3(BJ)": 10.3, "r²SCAN-D4": 5.2, "LC-ωPBE-D3(BJ)": 16.8, "ωB97M-V in C-PCM": 9.6}, "energy_without_thermal_terms_by_ωB97M-V_kJ_per_mol": -58.3, "centre": "Ge2", "centre's_charge": 0.91, "centre's_neighbours": [{"atoms": "Ge2–O5", "group": "O(Ge), which leaves", "length_ang": 1.864, "bond_order": 0.63, "charge": -0.9, "hydrogen_bonds_accepted": 2}, {"atoms": "Ge2–O1", "group": "O", "length_ang": 1.753, "bond_order": 0.97, "charge": -1.0, "hydrogen_bonds_accepted": 2, "angle_from_the_leaving_atom": 105}, {"atoms": "Ge2–Ge3", "group": "GeH₃", "length_ang": 2.455, "bond_order": 0.91, "charge": 0.21, "angle_from_the_leaving_atom": 105}, {"atoms": "Ge2–Ge4", "group": "GeH₃", "length_ang": 2.454, "bond_order": 0.91, "charge": 0.21, "angle_from_the_leaving_atom": 105}], "imaginary_modes_counted_as_real_per_cm": ["16i"]}, {"point": "saddle 1", "what": "Between the two ends of its descents, Ge2–O9 forms and H25 moves from O9 to O10.", "unstable_mode_per_cm": "586i", "that_mode_mostly_changes": ["O9–H25", "O10–H25"], "free_energy_at_25_C_kJ_per_mol": {"ωB97M-V": 39.6, "PBE0-D3(BJ)": 42.3, "r²SCAN-D4": 33.3, "LC-ωPBE-D3(BJ)": 44.9, "ωB97M-V in C-PCM": 33.3}, "energy_without_thermal_terms_by_ωB97M-V_kJ_per_mol": -26.8, "centre": "Ge2", "centre's_charge": 0.9, "centre's_neighbours": [{"atoms": "Ge2–O5", "group": "O(Ge), which leaves", "length_ang": 1.858, "bond_order": 0.66, "charge": -0.93, "hydrogen_bonds_accepted": 1}, {"atoms": "Ge2–O1", "group": "OH", "length_ang": 1.826, "bond_order": 0.73, "charge": -0.87, "hydrogen_bonds_accepted": 1, "angle_from_the_leaving_atom": 96}, {"atoms": "Ge2–Ge3", "group": "GeH₃", "length_ang": 2.441, "bond_order": 0.93, "charge": 0.26, "angle_from_the_leaving_atom": 106}, {"atoms": "Ge2–Ge4", "group": "GeH₃", "length_ang": 2.439, "bond_order": 0.93, "charge": 0.25, "angle_from_the_leaving_atom": 102}, {"atoms": "Ge2–O9", "group": "OH", "length_ang": 2.743, "bond_order": 0.12, "charge": -0.96, "hydrogen_bonds_accepted": 1, "angle_from_the_leaving_atom": 179}], "other_changing_bonds": [{"atoms": "O9–H25", "length_ang": 1.283, "bond_order": 0.38}, {"atoms": "O10–H25", "length_ang": 1.152, "bond_order": 0.49}]}, {"point": "intermediate 1", "what": "an adduct", "molecules": "Ge₄H₁₁O₃⁻ + 3 H₂O", "free_energy_at_25_C_kJ_per_mol": {"ωB97M-V": 23.2, "PBE0-D3(BJ)": 31.7, "r²SCAN-D4": 22.2, "LC-ωPBE-D3(BJ)": 31.3, "ωB97M-V in C-PCM": 15.1}, "energy_without_thermal_terms_by_ωB97M-V_kJ_per_mol": -55.5, "centre": "Ge2", "centre's_charge": 0.94, "centre's_neighbours": [{"atoms": "Ge2–O5", "group": "O(Ge), which leaves", "length_ang": 2.034, "bond_order": 0.43, "charge": -0.92, "hydrogen_bonds_accepted": 2}, {"atoms": "Ge2–O1", "group": "OH", "length_ang": 1.863, "bond_order": 0.66, "charge": -0.84, "hydrogen_bonds_accepted": 1, "angle_from_the_leaving_atom": 85}, {"atoms": "Ge2–Ge3", "group": "GeH₃", "length_ang": 2.449, "bond_order": 0.91, "charge": 0.22, "angle_from_the_leaving_atom": 94}, {"atoms": "Ge2–Ge4", "group": "GeH₃", "length_ang": 2.449, "bond_order": 0.91, "charge": 0.21, "angle_from_the_leaving_atom": 92}, {"atoms": "Ge2–O7", "group": "OH", "length_ang": 1.986, "bond_order": 0.52, "charge": -0.97, "hydrogen_bonds_accepted": 0, "angle_from_the_leaving_atom": 174}]}, {"point": "saddle 2", "what": "Between the two ends of its descents, Ge2–O5 breaks.", "unstable_mode_per_cm": "64i", "that_mode_mostly_changes": ["Ge2–O5"], "free_energy_at_25_C_kJ_per_mol": {"ωB97M-V": 32.1, "PBE0-D3(BJ)": 35.7, "r²SCAN-D4": 28.8, "LC-ωPBE-D3(BJ)": 36.4, "ωB97M-V in C-PCM": 26.4}, "energy_without_thermal_terms_by_ωB97M-V_kJ_per_mol": -43.1, "centre": "Ge2", "centre's_charge": 0.92, "centre's_neighbours": [{"atoms": "Ge2–O5", "group": "O(Ge), which leaves", "length_ang": 2.879, "bond_order": 0.08, "charge": -0.99, "hydrogen_bonds_accepted": 3}, {"atoms": "Ge2–O1", "group": "OH", "length_ang": 1.846, "bond_order": 0.72, "charge": -0.9, "hydrogen_bonds_accepted": 0, "angle_from_the_leaving_atom": 166}, {"atoms": "Ge2–Ge3", "group": "GeH₃", "length_ang": 2.446, "bond_order": 0.93, "charge": 0.25, "angle_from_the_leaving_atom": 85}, {"atoms": "Ge2–Ge4", "group": "GeH₃", "length_ang": 2.446, "bond_order": 0.93, "charge": 0.25, "angle_from_the_leaving_atom": 81}, {"atoms": "Ge2–O7", "group": "OH", "length_ang": 1.836, "bond_order": 0.69, "charge": -0.86, "hydrogen_bonds_accepted": 1, "angle_from_the_leaving_atom": 68}]}, {"point": "the products' complex", "molecules": "Ge₃H₈O₂ + GeH₃O⁻ + 3 H₂O", "free_energy_at_25_C_kJ_per_mol": {"ωB97M-V": 16.3, "PBE0-D3(BJ)": 10.4, "r²SCAN-D4": 4.3, "LC-ωPBE-D3(BJ)": 18.0, "ωB97M-V in C-PCM": 3.9}, "energy_without_thermal_terms_by_ωB97M-V_kJ_per_mol": -56.9, "centre": "Ge2", "centre's_charge": 0.91, "centre's_neighbours": [{"atoms": "Ge2–O5", "group": "O(Ge), which leaves", "length_ang": 3.586, "bond_order": 0, "charge": -0.96, "hydrogen_bonds_accepted": 3}, {"atoms": "Ge2–O1", "group": "OH", "length_ang": 1.815, "bond_order": 0.77, "charge": -0.89, "hydrogen_bonds_accepted": 1}, {"atoms": "Ge2–Ge3", "group": "GeH₃", "length_ang": 2.45, "bond_order": 0.92, "charge": 0.23}, {"atoms": "Ge2–Ge4", "group": "GeH₃", "length_ang": 2.438, "bond_order": 0.95, "charge": 0.27}, {"atoms": "Ge2–O7", "group": "OH", "length_ang": 1.825, "bond_order": 0.75, "charge": -0.92, "hydrogen_bonds_accepted": 0}]}], "barrier": {"at_25_C_kJ_per_mol": {"ωB97M-V": 39.6, "PBE0-D3(BJ)": 42.3, "r²SCAN-D4": 33.3, "LC-ωPBE-D3(BJ)": 44.9, "ωB97M-V in C-PCM": 33.3}, "range_over_the_methods_kJ_per_mol": 11.6, "that_range_as_percent_of_ωB97M-V's_barrier": 29, "by_ωB97M-V_it_runs": "from the separate reactants to saddle 1", "its_parts_by_ωB97M-V_kJ_per_mol": {"energy_in_a_vacuum": -93.7, "the_continuum": 66.9, "zero_point_energy": 5.7, "thermal_enthalpy": -3.7, "minus_T_times_entropy": 64.3}, "the_same_rise_by_the_structures'_B3LYP-D4_kJ_per_mol": 39.9}, "rates": [{"celsius": 25, "barrier_by_ωB97M-V_kJ_per_mol": 39.6, "log10_of_the_rate_per_second_with_1_mol_per_L_of_etchant": {"ωB97M-V": 5.9, "PBE0-D3(BJ)": 5.4, "r²SCAN-D4": 7.0, "LC-ωPBE-D3(BJ)": 4.9, "ωB97M-V in C-PCM": 7.0}, "log10_of_the_dilute_rate_constant_from_the_separate_reactants_by_ωB97M-V_L_per_mol_s": 5.9}, {"celsius": 80, "barrier_by_ωB97M-V_kJ_per_mol": 51.1, "log10_of_the_rate_per_second_with_1_mol_per_L_of_etchant": {"ωB97M-V": 5.3, "PBE0-D3(BJ)": 4.9, "r²SCAN-D4": 6.2, "LC-ωPBE-D3(BJ)": 4.5, "ωB97M-V in C-PCM": 6.2}}], "net_reaction": {"about": "That bond's reaction with the neutral reagent, between separate molecules in the continuum with no explicit water, each at 1 mol/L but for water, which is pure. Against eight measured equilibria, ωB97M-V's net reactions are 28 kJ/mol (109%) too favourable for the four in which HF replaces a borate's OH, and 6 (47%) off on average for the rest.", "smiles": "O + [OH][Ge]([GeH3])([GeH3])[O][GeH3] >> [OH][GeH3] + [OH][Ge]([OH])([GeH3])[GeH3]", "free_energy_at_25_C_kJ_per_mol": {"ωB97M-V": -5.1, "PBE0-D3(BJ)": -4.4, "r²SCAN-D4": -5.3, "LC-ωPBE-D3(BJ)": -2.8, "CCSD(T)": -2.5, "ωB97M-V in C-PCM": -2.3}, "energy_without_thermal_terms_by_ωB97M-V_kJ_per_mol": 11.5}, "starts_in_the_search": 9980, "series": ["Ge–OGeH₃, with GeH₃ or OH on the centre, in which what changes is the number of OH groups on the centre", "Ge(GeH₃)₂(OH)–OGeH₃ with each etchant"], "structures_ang": {"the separate cluster": ["O 1.586 -0.625 1.327", "Ge 0.327 0.317 0.381", "Ge 1.008 0.355 -1.976", "Ge 0.019 2.385 1.636", "O -1.219 -0.607 0.584", "Ge -1.662 -2.216 -0.129", "H 1.967 -1.343 0.797", "H 1.579 -1.018 -2.381", "H -0.203 0.690 -2.867", "H 2.093 1.432 -2.166", "H 1.298 3.238 1.549", "H -0.282 2.057 3.111", "H -1.160 3.172 1.034", "H -3.175 -2.339 0.105", "H -0.875 -3.307 0.620", "H -1.300 -2.191 -1.625"], "the reactants' complex": ["O -0.846 0.463 1.470", "Ge 0.498 0.668 0.363", "Ge 0.478 2.890 -0.682", "Ge 2.612 -0.069 1.369", "O 0.170 -0.532 -1.024", "Ge 1.228 -0.778 -2.483", "O -2.485 -0.137 -1.794", "O -0.441 -2.974 0.184", "O -3.150 1.212 0.568", "O -0.901 -1.813 2.690", "H -1.545 -0.312 -1.561", "H 1.800 3.185 -1.420", "H 0.278 3.981 0.392", "H -0.678 2.994 -1.700", "H 2.880 0.702 2.680", "H 3.805 0.175 0.421", "H 2.556 -1.576 1.698", "H 1.485 0.598 -3.121", "H 2.538 -1.433 -2.011", "H 0.414 -1.703 -3.400", "H -2.825 0.340 -1.003", "H -0.598 -2.669 1.107", "H -0.233 -2.139 -0.293", "H -2.249 0.923 0.954", "H -3.815 0.749 1.099", "H -0.117 -1.851 3.258", "H -0.860 -0.895 2.239"], "saddle 1": ["O 0.606 -0.363 1.186", "Ge 0.171 0.367 -0.430", "Ge 1.618 2.241 -1.019", "Ge -0.544 -1.288 -2.075", "O -1.446 1.106 0.111", "Ge -1.631 2.248 1.510", "O -1.326 -2.198 1.893", "O -3.319 -0.837 0.398", "O 2.549 -0.754 -1.211", "O 3.189 -1.080 1.110", "H -0.585 -1.581 1.680", "H 0.899 3.586 -0.768", "H 2.909 2.211 -0.177", "H 1.988 2.166 -2.513", "H 0.184 -1.044 -3.411", "H -2.065 -1.217 -2.334", "H -0.196 -2.702 -1.570", "H -0.251 2.844 1.834", "H -2.625 3.326 1.046", "H -2.191 1.440 2.694", "H -2.083 -1.816 1.400", "H -2.664 -0.108 0.234", "H -3.428 -1.262 -0.466", "H 2.425 -1.620 -1.624", "H 2.940 -0.979 -0.010", "H 1.558 -0.662 1.234", "H 3.319 -2.024 1.278"], "intermediate 1": ["O 0.757 1.655 1.079", "Ge 0.667 -0.197 0.900", "Ge 2.656 -1.406 0.136", "Ge -1.443 -1.293 1.487", "O 0.021 0.191 -0.990", "Ge 0.925 1.293 -2.089", "O 1.364 -0.372 2.751", "O -0.476 -2.212 -2.070", "O -1.745 2.809 0.867", "O -2.517 0.998 -1.154", "H 1.162 1.842 1.940", "H 2.649 -2.835 0.726", "H 2.744 -1.535 -1.399", "H 3.950 -0.718 0.630", "H -2.374 -1.614 0.298", "H -2.231 -0.409 2.482", "H -1.139 -2.626 2.210", "H 0.263 2.686 -2.055", "H 2.394 1.380 -1.631", "H 0.838 0.693 -3.508", "H 0.711 -0.079 3.406", "H -1.256 -2.516 -1.584", "H -0.283 -1.314 -1.678", "H -2.138 2.228 0.180", "H -0.838 2.437 0.980", "H -3.078 0.282 -0.820", "H -1.584 0.636 -1.096"], "saddle 2": ["O 0.486 2.960 1.743", "Ge 0.280 1.518 0.609", "Ge -2.158 1.446 0.433", "Ge 1.799 1.885 -1.273", "O 0.173 -1.092 -0.601", "Ge -0.574 -1.119 -2.207", "O 0.959 0.211 1.705", "O 2.597 -2.066 -0.606", "O -1.102 -0.950 3.216", "O -1.207 -2.626 0.995", "H 1.412 3.244 1.792", "H -2.753 2.017 1.738", "H -2.608 2.338 -0.741", "H -2.685 0.020 0.215", "H 3.027 0.964 -1.129", "H 1.110 1.602 -2.618", "H 2.279 3.352 -1.261", "H -1.340 0.200 -2.478", "H 0.510 -1.296 -3.301", "H -1.580 -2.297 -2.304", "H 0.940 -0.582 1.133", "H 3.163 -1.290 -0.727", "H 1.654 -1.689 -0.625", "H -1.254 -1.602 2.493", "H -0.363 -0.419 2.848", "H -2.084 -2.702 0.594", "H -0.680 -2.027 0.358"], "the products' complex": ["O 0.694 -0.427 0.980", "Ge -0.975 0.080 1.485", "Ge -2.615 -1.167 0.160", "Ge -1.043 -0.054 3.918", "O 0.883 -0.140 -1.574", "Ge 0.538 -1.547 -2.599", "O -1.106 1.853 1.074", "O 2.770 1.403 1.197", "O -0.731 1.887 -1.662", "O 3.147 1.120 -1.587", "H 0.771 -0.376 -0.042", "H -4.038 -0.868 0.674", "H -2.532 -0.771 -1.327", "H -2.356 -2.682 0.287", "H 0.104 0.779 4.524", "H -2.390 0.484 4.436", "H -0.889 -1.522 4.357", "H -0.580 -1.203 -3.615", "H 0.074 -2.735 -1.721", "H 1.816 -1.957 -3.373", "H -1.026 1.959 0.093", "H 3.006 1.378 0.243", "H 2.010 0.775 1.246", "H -1.548 1.591 -2.088", "H -0.118 1.072 -1.671", "H 3.852 0.485 -1.779", "H 2.283 0.583 -1.637"]}, "run_times": ["search by a learned potential (OrbMol-v2) plus a model of solvation (27 atoms): 789 s on 32 vCPUs (AMD EPYC).", "convergence of saddles, with the descents to their ends, by B3LYP-D4 in C-PCM water, in PySCF, 2 runs (27 atoms): 933 to 963 s each on 16 vCPUs (AMD EPYC).", "relaxation of the lowest candidates by B3LYP-D4 in C-PCM water, in PySCF, 3 runs (27 atoms): 532 to 666 s each on 16 vCPUs (AMD EPYC).", "vibrations by B3LYP-D4 in C-PCM water, in PySCF, 5 runs (27 atoms): 758 to 1,113 s each on 32 vCPUs (AMD EPYC, Intel Xeon).", "search by a learned potential (OrbMol-v2) plus a model of solvation, 3 runs (11 to 16 atoms): 85 to 298 s each on 16 vCPUs (AMD EPYC, Intel Xeon).", "relaxation of the lowest candidates by B3LYP-D4 in C-PCM water, in PySCF (16 atoms): 295 s on 8 vCPUs (AMD EPYC).", "vibrations by B3LYP-D4 in C-PCM water, in PySCF, 2 runs (13 to 16 atoms): 180 to 342 s each on 16 vCPUs (AMD EPYC, Intel Xeon).", "relaxation of the lowest candidates by B3LYP-D4 in C-PCM water, in PySCF, 4 runs (3 to 13 atoms): 17 to 264 s each on 4 vCPUs (AMD EPYC).", "vibrations by B3LYP-D4 in C-PCM water, in PySCF, 3 runs (3 to 11 atoms): 7 to 101 s each on 4 vCPUs (AMD EPYC).", "search by a learned potential (OrbMol-v2) plus a model of solvation, 2 runs (3 to 6 atoms): 10 to 14 s each on 4 vCPUs (AMD EPYC).", "def2-TZVPD single points in PySCF, in four functionals in SMD water, and in ωB97M-V also in C-PCM and a vacuum, 5 runs (27 atoms): 568 to 997 s each on 8 vCPUs (AMD EPYC, Intel Xeon).", "def2-TZVPD single points in PySCF, in four functionals in SMD water, and in ωB97M-V also in C-PCM and a vacuum, 5 runs (3 to 16 atoms): 18 to 403 s each on 4 vCPUs (AMD EPYC)."]}